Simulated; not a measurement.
{"formula": "Ba2FeScAsO3", "space_group": "P4/nmm", "property": "magnetocrystalline anisotropy and orbital moments", "method": {"name": "r²SCAN with spin–orbit coupling, by second variation with a local stand-in for r²SCAN's exchange–correlation kernel in the spins' response", "program": "dft", "known_error": "On insulators with first-row d³ or high-spin d⁵ ions in our tests, it missed the measured anisotropy by up to 0.35 meV per magnetic atom."}, "notes": ["These values belong to the calculated collinear order, which may well not be the real one, and another order would have others.", "The finest k-mesh has 200 points, with 306 empty bands and a smearing of 0.05 eV.", "In the calculated order, spins are opposed in half of the Fe–Fe pairs at 2.93 Å and in all at 4.15 Å. The real crystal's pattern can be another.", "The remaining notes are on the crystal's structure and ground state.", "In square sheets of Fe in tetrahedra, r²SCAN gives moments that are too large, and often a gap. Real crystals with such sheets are mostly metals, with smaller moments or, as in FeSe and LiFeAs, no magnetic order.", "r²SCAN can choose the wrong magnetic order, or give one to a crystal that really has none."], "caution": "Some of these results are doubtful; see the notes after them.", "structure": {"origin_choice": 2, "cell": {"a": 4.147, "c": 16.851}, "sites": [["Ba", "2c", 0.25, 0.25, 0.1878], ["Ba", "2c", 0.25, 0.25, 0.4144], ["Fe", "2a", 0.75, 0.25, 0], ["Sc", "2c", 0.25, 0.25, 0.6889], ["As", "2c", 0.25, 0.25, 0.9198], ["O", "2c", 0.25, 0.25, 0.5718], ["O", "4f", 0.75, 0.25, 0.2914]], "relaxed_in": "r²SCAN", "starting_structure": "a calculated one from the Materials Project"}, "values": {"anisotropy_constant_MJ_per_m3": null}, "ground_state": {"method": "r²SCAN", "program": "dft", "energy_above_hull_meV_per_atom": 0, "magnetic_order": "antiferromagnetic"}, "notes_on_the_results": {"notes": ["None of the figures below is given as a value, since r²SCAN gives its sheets of Fe a gap and moments that are probably false, and with those it orders FeTe at ten times its measured temperature.", "Spin–orbit coupling is added to the collinear state by second variation. In r²SCAN the spin moments within atomic spheres are Fe ±2.98 μB. Without spin–orbit coupling, and on a rough k-mesh, the gap is about 0.7 eV.", "The easiest direction comes out as [1 −1 0]. Spins along c cost 0.047 meV per magnetic atom more, and along [110], the hardest, 0.072. The barrier between the first two is K = 0.052 MJ/m³. K is less than semilocal functionals usually miss by in an insulator, so which direction is easier isn't settled. The order has less symmetry than the crystal, and these directions are for one of its domains.", "In meV per magnetic atom, the energy along c less that along [1 −1 0] is made of −0.003 from spin–orbit coupling in second variation and +0.050 from the dipolar fields of every atom's moment, an anion's too (without a sample's shape). Half the change in each element's spin–orbit energy is Ba −0.003, Fe −0.053, Sc +0.000, As +0.049, O +0.001. That splits what two elements cause together equally between them, and would add up to the first part if second order were exact.", "Orbital moments within atomic spheres, in second variation, with the spins along [1 −1 0] and then along c, and positive where parallel to the atom's spin: Fe 0.063 and 0.062 μB.", "The elements' parts nearly cancel, so second variation may be far off a self-consistent result.", "The remaining notes are on the crystal's structure and ground state.", "In its magnetic order, a distortion strains the crystal by up to 0.5%, which is averaged out in the structure that is given."]}, "run_times": {"this_property": ["r²SCAN single point with force-theorem magnetic anisotropy, 2 runs (32 atoms, 25 k-points, spin-polarised): 1.8 min and 7.2 min (200-point k-mesh for the non-self-consistent bands) on 16 vCPUs (AMD EPYC).", "pymatgen, Ewald sums of magnetic dipoles: 1 s on 4 vCPUs (AMD EPYC).", "Together these used 2.4 vCPU-hours."]}}